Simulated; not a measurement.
{"formula": "Ag2Al", "space_group": "P2_1/m", "property": "Bader charges", "method": {"name": "r²SCAN, with Bader's analysis of the density", "program": "our DFT code", "known_error": "In our tests on over 100 crystals, our DFT code's and VASP's mean charges of an element differed by 0.01 e in the median, and by about 0.3 e at most, in perchlorates, where our DFT code's match a calculation with all the electrons."}, "notes": ["Sites are numbered by element in the order of the structure's list, and are given only where an element's atoms differ by 0.05 e or more.", "A Bader charge is not an oxidation state: in a salt it's usually smaller, and in an alloy it also counts how the atoms share the space.", "Our own script averages the atoms' charges, and gives any maximum of the density on a bond between two like atoms of a non-metal or metalloid to those atoms.", "Electrons between the atoms, as in an electride, count as an atom's unless the density has a maximum there."], "values": {"mean_charges_e": {"Ag": -0.45, "Al": 0.91}, "charges_of_unlike_sites_e": {"Ag1": -0.58, "Ag2": -0.33}, "mean_basin_volumes_Å3": {"Ag": 18.7, "Al": 12.2}}, "structure": {"cell": {"a": 4.791, "b": 3.002, "c": 7.223, "beta": 106.97}, "sites": [["Ag", "2e", 0.0298, 0.25, 0.3383], ["Ag", "2e", 0.2562, 0.25, 0.0074], ["Al", "2e", 0.482, 0.25, 0.6716]], "relaxed_in": "r²SCAN", "starting_structure": "a calculated one from the Alexandria database"}, "ground_state": {"method": "r²SCAN", "program": "our DFT code", "energy_above_hull_meV_per_atom": 11, "magnetic_order": "none"}, "notes_on_the_results": {"notes": ["The remaining notes are on the crystal's structure and ground state.", "Another structure of this formula, one built by analogy with a form of Ag₂Ga, in space group P-62m, lies 9 meV per atom below the crystal."]}, "run_times": {"this_property": ["Our DFT code, r²SCAN single point with Bader charges (6 atoms, 880 k-points): 46 s on 4 vCPUs (Intel Xeon)."]}}